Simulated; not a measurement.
{"formula": "MgSnO3", "space_group": "I4/mcm", "property": "lattice thermal conductivity", "of": {"temperature_K": 300}, "method": {"name": "harmonic phonons by finite displacements in r²SCAN", "program": "Our DFT code for the forces and phonopy 4.13 for the interpolation, with our own scripts for the force constants and sums", "known_error": "In our tests of r²SCAN, 11 of 136 crystals with a measured structure had an imaginary mode, and in 7 crystals whose lowest mode was at 20i to 73i cm⁻¹, VASP's lay within 9 cm⁻¹ of it."}, "notes": ["The values leave out spin–orbit coupling.", "The remaining notes are on the crystal's structure and ground state.", "The gap of an oxide of Zn, Cd, In or tetravalent Sn in r²SCAN is often half the real one."], "structure": {"cell": {"a": 5.491, "c": 7.815}, "sites": [["Mg", "4b", 0, 0.5, 0.25], ["Sn", "4c", 0, 0, 0], ["O", "4a", 0, 0, 0.25], ["O", "8h", 0.1615, 0.6615, 0]], "relaxed_in": "r²SCAN", "starting_structure": "a guess, made by putting other elements into another crystal's structure, and relaxing or resizing it with learned potentials"}, "values": {"conductivity_W_per_m_K": null}, "ground_state": {"method": "r²SCAN", "program": "our DFT code", "energy_above_hull_meV_per_atom": 369, "magnetic_order": "none"}, "notes_on_the_results": {"notes": ["No conductivity was calculated, since the Boltzmann equation needs every phonon to be real.", "There are imaginary modes at 4 of the 4 wavevectors that were calculated. The lowest calculated mode is 298i cm⁻¹ at Γ. It has 95% of its kinetic energy on O. O moves furthest. So the crystal would distort at 0 K.", "The remaining notes are on the crystal's structure and ground state.", "Another structure of this formula, one from the Materials Project in space group R-3, lies 360 meV per atom below the crystal."]}, "run_times": {"this_property": ["Our DFT code, r²SCAN single point, 9 runs (10 atoms, 6×6×6 k-mesh): 8 to 22 s each on 4 vCPUs (AMD EPYC), summing to 2.8 min.", "Our DFT code, r²SCAN single point, 17 runs (20 atoms, 108 k-points): 8 to 13 s each on 16 vCPUs (AMD EPYC), summing to 3.0 min.", "Our DFT code, r²SCAN DFPT permittivity and Born charges with their ground state (10 atoms, 5×5×5 k-mesh, further k-points of its own for the field's response): 8 s on 16 vCPUs (AMD EPYC).", "phonopy, phonon spectrum and thermal properties from given force constants (10 atoms): 3 s on 4 vCPUs (Intel Xeon).", "phonopy, phonon density of states from given force constants (10 atoms): 2 s on 4 vCPUs (Intel Xeon).", "Together these used 61 vCPU-minutes."]}}